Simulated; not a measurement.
{"formula": "Sc12Co6Ag", "space_group": "Im-3", "property": "electric field gradients and quadrupole couplings", "method": {"name": "r²SCAN", "program": "dft", "known_error": "In our tests on 74 crystals, none a known magnet or with a U, 83 quadrupole couplings lay typically 10% from the measured ones, but small ones can be far off, and in four salts with nearly degenerate d orbitals Fe's Mössbauer splittings were mostly 1.6 to 3 times too large."}, "notes": ["The gradients are for atoms at rest. Vzz is the tensor's principal value of largest size. A coupling is the size of eQVzz/h, for the isotope's tabulated quadrupole moment Q (Stone, IAEA, INDC(NDS)-0833, 2021).", "The gradients are those of the magnetic state, whose order, uneven filling of the orbitals or slight distortion can give a site a gradient or an asymmetry that the structure's symmetry forbids. Where it makes a site's atoms differ, the largest is given. An NQR line leaves out the hyperfine field of that order, which would split it.", "The remaining notes are on the crystal's structure and ground state.", "r²SCAN puts the magnetic metals Cr, Fe and Co too low in energy beside many of their compounds, so one that has been made can seem unstable, most of all where that element is among its competing phases.", "r²SCAN can give a metal moments that are too large, or that the real one lacks, and can choose the wrong order."], "caution": "Some of these results are doubtful; see the notes after them.", "values": {"sites": {"Sc": {"Vzz_1e21_V_per_m2": -2.0, "asymmetry": 0.5, "Vzz_axis": "at 76° to its shortest bond (to Co)", "isotope": "45Sc", "quadrupole_coupling_size_MHz": 10.6, "highest_NQR_line_MHz": 2.22}, "Co": {"Vzz_1e21_V_per_m2": 5.02, "asymmetry": 0.56, "isotope": "59Co", "quadrupole_coupling_size_MHz": 51.0, "highest_NQR_line_MHz": 10.6}, "Ag": {"Vzz_1e21_V_per_m2": 0.0}}}, "structure": {"cell": {"a": 8.955}, "sites": [["Sc", "24g", 0, 0.196, 0.2959], ["Co", "12e", 0.1193, 0, 0.5], ["Ag", "2a", 0, 0, 0]], "relaxed_in": "r²SCAN", "starting_structure": "a calculated one from the Alexandria database"}, "ground_state": {"method": "r²SCAN", "program": "dft", "energy_above_hull_meV_per_atom": 72, "magnetic_order": "ferrimagnetic"}, "notes_on_the_results": {"notes": ["At Co, a coarser mesh of k-points may change the gradient by up to a quarter, or by 0.04 × 10²¹ V/m² where it is small."]}, "run_times": {"this_property": ["r²SCAN single point with electric field gradients, 2 runs (19 atoms, spin-polarised): 78 s (256 k-points) and 2.1 min (8×8×8 k-mesh) on 16 vCPUs (Intel Xeon)."]}}